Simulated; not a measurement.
{"formula": "EuBrCl", "space_group": "Pnma", "property": "orbital make-up of the electronic states", "method": {"name": "r²SCAN+rVV10, with Löwdin's projections of the states", "program": "our DFT code", "known_error": "In our tests on 61 crystals, our DFT code and VASP agreed within 0.05 eV on a centre and 1 point on a share nine times in ten, but another choice of orbitals often changes a share by 10 to 60% of itself, and typically moves a centre by 0.1 eV, or by 0.3 for an early metal's d and 0.7 for a metal's p."}, "notes": ["Our DFT code projects the states on free atoms' orbitals, made orthogonal by Löwdin's method, and our own script averages over energy, so counts and shares are approximate.", "A shell's centre is the mean energy of the middle 80% of its filled states, over all its element's atoms, and its marks are the means around their 10% and 90% points. Its count includes its share of the bonds, so a formally empty shell has one too.", "Energies are from the valence-band top, and states are counted down to −12 eV, or −17 for Eu 5d, Br 4p and Cl 3p. A shell may have gaps between its marks, so its centre is a mean and needn't be a level. Weight in a distant band can pull a mark far out, and the centre too.", "The shares of the highest filled and the lowest empty state are means over any states that are degenerate with them. Those within 0.3 eV can differ, since a flatter band nearby can outweigh that state.", "The rest of the states lies in shells that aren't named, such as most elements' outer s, or in no orbital, as between the atoms. Most metals' empty p shells aren't projected on, so their neighbours' counts and shares take in part of that weight.", "The d shell of Eu is wide enough to take in part of the neighbours' states, so its weight in the filled states can be too high.", "These states are calculated without spin–orbit coupling, which would split Br 4p and Eu 4f.", "The remaining notes are on the crystal's structure and ground state.", "r²SCAN can make the volume of a compound of divalent Eu 5% too small.", "r²SCAN puts europium's filled 4f states too high, so the real gap may be much wider than r²SCAN's.", "r²SCAN+rVV10 can choose the wrong magnetic order, or give one to a crystal that really has none."], "structure": {"cell": {"a": 7.756, "b": 4.491, "c": 9.027}, "sites": [["Eu", "4c", 0.2328, 0.25, 0.126], ["Br", "4c", 0.4723, 0.25, 0.8319], ["Cl", "4c", 0.356, 0.25, 0.4338]], "relaxed_in": "r²SCAN+rVV10", "starting_structure": "a calculated one from the Materials Project"}, "values": {"filled_shells": {"Eu 5d": {"electrons_per_atom": 1.0, "centre_eV": null, "lower_mark_eV": null, "upper_mark_eV": -4.0}, "Eu 4f": {"electrons_per_atom": 7.0, "centre_eV": -0.09, "lower_mark_eV": -0.1, "upper_mark_eV": 0.0}, "Br 4p": {"electrons_per_atom": 5.4, "centre_eV": -4.63, "lower_mark_eV": -6.1, "upper_mark_eV": -3.8}, "Cl 3p": {"electrons_per_atom": 5.4, "centre_eV": -5.39, "lower_mark_eV": -6.4, "upper_mark_eV": -4.0}}, "shares_within_0.3_eV_of_the_valence_band_top_percent": {"Eu 4f": 99}, "shares_within_0.3_eV_of_the_conduction_band_bottom_percent": {"Eu 5d": 78, "Eu 4f": 4, "Cl 3p": 1, "Br 4p": 1, "the rest": 16}, "shares_of_the_highest_filled_state_percent": {"Eu 4f": 97, "Cl 3p": 1, "Br 4p": 1, "Eu 5d": 1}, "shares_of_the_lowest_empty_state_percent": {"Eu 5d": 76, "Eu 4f": 6, "the rest": 18}, "other_spins_edge_below_the_valence_band_top_eV": 3.46, "other_spins_edge_above_the_conduction_band_bottom_eV": 0.47, "top_and_bottom_have_opposite_spins": false}, "ground_state": {"method": "r²SCAN+rVV10", "program": "our DFT code", "energy_above_hull_meV_per_atom": 0, "magnetic_order": "ferromagnetic"}, "notes_on_the_results": {"notes": ["Part of Eu 5d lies far down, among the s bands, which pull its lower mark down to −14.9 eV, and can pull its centre too, which comes out at −6.18 eV, so neither is given as a value."]}, "run_times": {"this_property": ["Our DFT code, r²SCAN+rVV10 single point with density of states (12 atoms, 72 k-points, 546-point k-mesh for the density of states, spin-polarised): 96 s on 16 vCPUs (Intel Xeon)."]}}